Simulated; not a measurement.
{"formula": "Zr", "space_group": "P6/mmm", "property": "electron–phonon coupling and superconductivity", "method": {"name": "Harmonic phonons and their coupling to the electrons by linear response in r²SCAN, without spin–orbit coupling, and then the isotropic Eliashberg equations, with an assumed μ* of 0.13, the conventional value (arXiv:cond-mat/9604124), which we take at the phonons' root mean square energy", "program": "dft", "known_error": "In our tests on 39 superconductors it gave 0.3 to 5.5 times the measured transition temperature, and typically 1.3 times, on 20 its λ was typically 1.5 times the value inferred from experiment, and a few metals that hardly superconduct, or don't, got transitions of up to 12 K."}, "notes": ["The mesh of phonons stands for a supercell 13 Å wide. The electrons' smearing of 0.4 eV, with which the phonons were calculated, can hide a weak charge-density wave. For the sums over the Fermi surface, the phonons and their coupling were interpolated onto a much denser mesh.", "Our own script gets the gap at 0 K, which is Δ and not 2Δ, from the isotropic transition by Mitrović's fit, the coherence length from that gap, and the penetration depth from λ and the plasma energy, as means over directions for a crystal without defects."], "structure": {"cell": {"a": 5.039, "c": 3.157}, "sites": [["Zr", "1a", 0, 0, 0], ["Zr", "2d", "1/3", "2/3", 0.5]], "relaxed_in": "r²SCAN", "starting_structure": "a calculated one from the Materials Cloud three-dimensional crystals database, as copied in the data set Massive Atomic Diversity"}, "values": {"electron_phonon_coupling_lambda": 0.56, "three_lowest_branches_share_of_lambda_percent": 40, "most_strongly_coupled_share_of_the_zone_that_gives_half_of_lambda_percent": 38, "superconducting_temperature_K": 1.9, "superconducting_temperature_at_other_mu_star_K": {"0.10": 3.0, "0.16": 1.1}, "superconducting_temperature_anisotropic_K": 2.1, "superconducting_temperature_by_mcmillans_formula_K": 2.1, "superconducting_temperature_by_allen_and_dynes_formula_K": 2.1, "superconducting_gap_meV": 0.29, "gap_spread_percent": 39, "london_penetration_depth_nm": 62, "coherence_length_nm": 190, "sommerfeld_coefficient_with_phonon_enhancement_mJ_per_K2_per_mol_of_formula_units": 3.1, "states_of_both_spins_at_fermi_level_per_eV_per_atom": 0.84, "plasma_energy_eV": 4.0, "root_mean_square_fermi_speed_1e6_m_per_s": 0.41, "coupling_weighted_logarithmic_mean_phonon_energy_meV": 15, "coupling_weighted_root_mean_square_phonon_energy_meV": 16, "lambda_times_mean_square_phonon_energy_meV2": 150, "phonon_energy_below_which_half_of_lambda_lies_meV": 15, "highest_phonon_energy_meV": 26}, "measured": ["Measured on Zr (P63/mmc): Sommerfeld coefficient 2.77 mJ/(K² mol of atoms).", "Measured on Zr (P63/mmc): Sommerfeld coefficient 2.78 mJ/(K²·mol of atoms) (normal state, critically selected value, low-temperature calorimetry).", "Measured on Zr (P63/mmc): electron–phonon coupling constant 0.41 (empirical value).", "Measured on Zr (hcp, P63/mmc): electron–phonon coupling constant 0.41.", "Measured: superconducting temperature 0.65 K (ω, magnetic).", "Measured: superconducting temperature 0.65 K (ω, retained after high-pressure transformation)."], "ground_state": {"method": "r²SCAN", "program": "dft", "energy_above_hull_meV_per_atom": 0, "magnetic_order": "none"}, "notes_on_the_results": {"notes": ["The anisotropic transition temperature is from equations that let the gap vary over the Fermi surface, and follow the density of states away from the Fermi level. At a quarter of that temperature, the middle 90% of the states at the Fermi level have gaps of 0.26 to 0.38 meV, a spread of 39% of their mean.", "With an eighth of the points on the mesh for the Fermi surface, λ comes out 2% higher, and the transition 0.2 K higher. The full mesh's density of states is within 3% of the converged one. The phonons' own mesh wasn't refined. At q = (0.5, 0, 0) and q = (0.5, 0, 0.5) in the reciprocal axes of the cell that is given, where a distortion would double the primitive cell, the phonons are merely interpolated, so an instability there could be missed."]}, "run_times": {"this_property": ["r²SCAN single point (3 atoms, 175 k-points): 5 s on 4 vCPUs (AMD EPYC).", "r²SCAN relaxation (3 atoms, 768 k-points, 3 steps): 8 s on 4 vCPUs (AMD EPYC).", "r²SCAN relaxation (3 atoms, 3,549 k-points, 3 steps): 12 s on 16 vCPUs (Intel Xeon).", "r²SCAN DFPT electron–phonon coupling with its ground state, Boltzmann resistivity and Eliashberg equations (3 atoms, 972 k-points, 36-point q-mesh, 18,432-point fine k- and q-mesh): 18 min on 16 vCPUs (AMD EPYC).", "Together these used 4.9 vCPU-hours."]}}